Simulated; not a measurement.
{"formula": "Mg3SeS2", "space_group": "Cc", "property": "spin–orbit splittings at the band edges", "method": {"name": "r²SCAN with spin–orbit coupling", "program": "dft", "known_error": "In our tests on 11 semiconductors with no atom heavier than tellurium, r²SCAN's split-off energies were typically 5% under the measured ones (in Carrier and Wei, arXiv:cond-mat/0403409), while its gaps are usually too narrow, and its spin splittings have had only one test against measurement (Sakano et al., arXiv:1205.3005)."}, "notes": ["The bands, and so the gap, were made self-consistent with spin–orbit coupling, with no atom moved.", "The remaining notes are on the crystal's structure and ground state.", "The gap in r²SCAN is typically 20 to 30% too narrow, by our tests."], "caution": "Some of these results are doubtful; see the notes after them.", "structure": {"cell": {"a": 7.048, "b": 12.214, "c": 7.043, "beta": 109.4}, "sites": [["Mg", "4a", 0, 0.0828, 0], ["Mg", "4a", 0.0153, 0.2435, 0.5009], ["Mg", "4a", 0.0179, 0.4105, 0.013], ["Se", "4a", 0.3858, 0.0851, 0.1286], ["S", "4a", 0.3856, 0.2524, 0.6301], ["S", "4a", 0.3863, 0.4172, 0.1297]], "relaxed_in": "r²SCAN", "starting_structure": "a calculated one from the Alexandria database"}, "values": {"r²SCAN_gap_without_the_coupling_eV": 3.74, "r²SCAN_gap_with_the_coupling_eV": 3.69, "valence_top_at": "Γ", "conduction_bottom_at": "Γ", "valence_spin_splitting_meV": 0, "valence_spin_splitting_coefficient_α_eV_Å": "under 0.05", "conduction_spin_splitting_meV": 0, "conduction_spin_splitting_coefficient_α_eV_Å": "under 0.05"}, "ground_state": {"method": "r²SCAN", "program": "dft", "energy_above_hull_meV_per_atom": 27, "magnetic_order": "none"}, "notes_on_the_results": {"notes": ["Without the coupling, the valence edge at Γ has three levels within 87 meV. With it, the second pair of levels there lies 67 meV lower than the first, and the third 260 meV lower. The closest fit to one threefold level has a split-off energy of 217 meV. That doesn't count as a value, since without the coupling another level lies only 276 meV beyond them, and may be among those pairs.", "Without the coupling, the conduction edge isn't a threefold level that lies clear of the other bands, so it gets no split-off energy.", "Spins at the valence edge: the band's two branches lie within 1 meV of each other. Near Γ they have no splitting that is linear in k, or one with a coefficient under 0.05 eV Å.", "Spins at the conduction edge: the band's two branches lie within 1 meV of each other. Near Γ they have no splitting that is linear in k, or one with a coefficient under 0.05 eV Å."]}, "run_times": {"this_property": ["r²SCAN+SOC single point with band energies (12 atoms, 36 k-points, with a search for the band edges over many further k-points): 40 s on 16 vCPUs (AMD EPYC)."]}}